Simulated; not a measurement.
{"conductor": "Rh (fcc)", "grain_boundary": "asymmetric 52.2° boundary (3 -4 0)/(2 -11 10) (Σ75)", "guest": "C", "series": ["One C atom in each repeat of the asymmetric 52.2° boundary (3 -4 0)/(2 -11 10) (Σ75) of Rh (fcc)"], "method_of_the_energies": "Plane-wave PAW DFT in our DFT code, at 0 K, without vibrations or spin–orbit coupling. The periodic cell has 236 atoms, and two boundaries about 15 Å apart, which an inversion makes alike. r²SCAN relaxed its atoms (to 0.015 eV/Å, on a coarser mesh, and without the program's test for saddles) and its third vector. The energies are single points on a mesh of 20 k-points in the whole zone, in a single layer along the normal, with a Gaussian smearing of 0.15 eV extrapolated to none, and with the search for lower electronic states on. Those in PBEsol and RPBE are on r²SCAN's structures, scaled evenly to each method's own bulk volume. The plane waves fade out smoothly around 540 eV in r²SCAN, 510 eV in PBEsol and 510 eV in RPBE. The segregation energy is the cost of moving the guest to the boundary from the perfect crystal, so a negative one favours the boundary. In the perfect crystal the guest has the lowest of 3 forms that r²SCAN relaxed, in holes that a learned potential proposed or in an atom's place. That cell is fixed, and has 144 sites and 72 k-points. Any of the host's atoms that are gained or lost count at the bulk's energy. The clean boundary has the same cutoffs and k-points.", "method_of_the_resistance": "Landauer transmission at zero bias between two semi-infinite perfect crystals, from plane-wave PAW DFT in our DFT code, in r²SCAN, PBEsol and LAK (the meta-GGA of Lebeda, Aschebrock and Kümmel), all on one structure. The junction's potential comes from a slab of 353 atoms, with about 15 Å or more of each crystal, k-points that span 38 Å or more, a Gaussian smearing of 0.1 eV and no search for lower electronic states. Each crystal's potential comes from a bulk run of its own. The plane waves fade out smoothly around 540 eV in r²SCAN, 510 eV in PBEsol and 570 eV in LAK. The conductance per area, G, is averaged over the electrons' energies at 300 K, with the atoms at rest, and is summed over 52 inequivalent k-points in r²SCAN, on a fixed mesh of 10×10. With G₁ and G₂ the perfect crystals' ballistic conductances, the specific resistance is 1/G − (1/G₁ + 1/G₂)/2, a formula that takes the arriving electrons' directions to be randomised. 1 fΩ m² is 10⁻¹⁵ Ω m². The junction is one boundary of the periodic cell, cut midway to the next on each side, and not relaxed again. The program's second, refined self-consistent run was left out.", "structure_found_by": "The clean boundary is the lowest that r²SCAN relaxed after a search on learned potentials. The learned potential PET-MAD relaxed one C atom in each of 190 of the boundary's holes, which gave 141 unlike sites that lie within 4 Å of its plane and beside a disturbed atom. This series takes that potential's three lowest, and others spread evenly over its ranks. This one was number 3 from the lowest, and r²SCAN relaxed it, with no annealing. The guests repeat with the cell.", "tests": "For three lone O and C atoms at such boundaries in Ru and Cu, finer meshes at the boundary changed the segregation energy by at most 0.025 eV (2.5%). A finer sum over k-points, with 15 Å of each crystal in place of 11, changed the added resistance by at most 3% of itself. Thicker grains weren't tested with a guest. Without one, grains about 1.7 times as thick changed the resistance by 7% in MoSi2, by 4% in Cu and by under 2% in seven other conductors. On 15 ordered grain boundaries in 11 conductors, 25 Å of each crystal in the slab changed the resistance by at most 0.5%. As a second code, SIESTA with TBtrans repeated 21 of our smaller general boundaries and faults in PBEsol, on the same structures and by the same formula. Of those, 9 had guests, and all were drawn at random. Our DFT code's whole resistance differed from SIESTA's by a median 0.9%, and by at most 19%.", "lab_check": "We found no usable measurement of what a known amount of an impurity adds to a boundary's resistance. On elemental metals' clean boundaries this method missed its lab check, as in earlier studies, since real polycrystals resisted up to several times as much. These energies haven't been compared with measurements.", "geometry": {"chosen": "At random, from the boundaries with unlike planes on the two sides that fit a small periodic cell, are turned by over 15° and lie over 10° from a symmetric one, leaving out those near Σ3 to Σ11. It stands for a general boundary, but isn't a draw from a real film's.", "lower grain": {"plane": "(3 -4 0)", "along_x": "[4 3 1]"}, "upper grain": {"plane": "(2 -11 10)", "along_x": "[5 0 -1]"}, "disorientation_deg": 52.2, "that_smallest_equivalent_rotation's_axis_from_the_boundary's_normal_deg": 90, "sigma": 75, "largest_strain_of_either_grain_in_the_plane_percent": 0.0, "r²SCAN_lattice_constants_A": [3.801, 3.801, 3.801]}, "guests_per_nm2": 0.92, "segregation_energy_eV": {"r²SCAN": -0.76, "PBEsol": -0.79, "RPBE": -0.6}, "resistance": {"r²SCAN": {"specific_resistance_fOhm_m2": 0.428, "conductance_per_fOhm_m2": 1.166, "perfect_crystal's_ballistic_conductance_per_fOhm_m2": {"lower grain": 2.34, "upper grain": 2.32}, "percent_of_channels_reflected": {"lower grain": 50.2, "upper grain": 49.6}, "percent_that_must_reflect_for_want_of_a_channel_at_the_same_wavevector_of_this_cell": {"lower grain": 3.0, "upper grain": 2.0}, "change_in_the_resistance_on_every_other_k_point_percent": 0.4}, "PBEsol": {"specific_resistance_fOhm_m2": 0.437, "conductance_per_fOhm_m2": 1.15, "perfect_crystal's_ballistic_conductance_per_fOhm_m2": {"lower grain": 2.33, "upper grain": 2.3}, "percent_of_channels_reflected": {"lower grain": 50.6, "upper grain": 50.0}, "percent_that_must_reflect_for_want_of_a_channel_at_the_same_wavevector_of_this_cell": {"lower grain": 3.0, "upper grain": 2.0}, "change_in_the_resistance_on_every_other_k_point_percent": 0.3}, "LAK": {"specific_resistance_fOhm_m2": 0.418, "conductance_per_fOhm_m2": 1.184, "perfect_crystal's_ballistic_conductance_per_fOhm_m2": {"lower grain": 2.35, "upper grain": 2.33}, "percent_of_channels_reflected": {"lower grain": 49.7, "upper grain": 49.2}, "percent_that_must_reflect_for_want_of_a_channel_at_the_same_wavevector_of_this_cell": {"lower grain": 3.0, "upper grain": 2.0}, "change_in_the_resistance_on_every_other_k_point_percent": 0.3}}, "its_range_across_methods_as_percent_of_their_mean": 4.6, "resistivity_that_one_such_boundary_across_a_line_every_10_nm_would_add_uOhm_cm": {"r²SCAN": 4.28, "PBEsol": 4.37, "LAK": 4.18}, "the_clean_boundary": {"r²SCAN_energy_J_m2": 1.53, "specific_resistance_fOhm_m2": {"r²SCAN": 0.414, "PBEsol": 0.423, "LAK": 0.403}}, "added_resistance": {"fOhm_m2": {"r²SCAN": 0.014, "PBEsol": 0.014, "LAK": 0.015}, "as_percent_of_the_clean": {"r²SCAN": 3.4, "PBEsol": 3.3, "LAK": 3.7}, "agreement": "Every method has the resistance rise.", "fOhm_m2_on_every_other_k_point": {"r²SCAN": 0.014, "PBEsol": 0.013, "LAK": 0.016}}, "the_boundary": {"about": "In r²SCAN, against the perfect crystal with as many atoms. An atom is disturbed if its dozen or so nearest neighbours lie, as a root mean square, over 0.27 Å from their places on either side. Those counts, the distances and the holes are of the host's atoms alone. A guest's neighbours reach to 1.25 times its shortest bond to another element, allowing for the atoms' sizes.", "guests": [{"height_over_the_boundary's_plane_A": -1.4, "neighbours_A": [["Rh", 1.96], ["Rh", 1.98], ["Rh", 2.04], ["Rh", 2.08], ["Rh", 2.09]], "Voronoi_volume_A3": 9.8, "Bader_charge_e": -0.51}], "the_guest_in_the_bulk": {"sort": "an added atom", "neighbours_A": [["Rh", 2.0], ["Rh", 2.0], ["Rh", 2.0], ["Rh", 2.0], ["Rh", 2.0], ["Rh", 2.0]], "Voronoi_volume_A3": 8.0, "Bader_charge_e": -0.59}, "farthest_that_a_host_atom_moved_A": 0.19, "with_the_guests": {"repeat's_area_A2": 108.3, "excess_volume_A3_per_A2": 0.33, "disturbed_atoms_per_nm2": 36.9, "thickness_of_their_layer_A": 7.6, "change_in_pairs_within_3.24_A_per_nm2": {"Rh–Rh": -20.3}, "shortest_distances_A": {"Rh–Rh": {"here": 2.46, "in_the_bulk": 2.69}}, "roomiest_hole's_distance_to_its_atoms_A": {"here": 2.17, "in_the_bulk": 1.9}}, "clean": {"repeat's_area_A2": 108.3, "excess_volume_A3_per_A2": 0.29, "disturbed_atoms_per_nm2": 36.0, "thickness_of_their_layer_A": 7.5, "change_in_pairs_within_3.24_A_per_nm2": {"Rh–Rh": -22.2}, "shortest_distances_A": {"Rh–Rh": {"here": 2.46, "in_the_bulk": 2.69}}, "roomiest_hole's_distance_to_its_atoms_A": {"here": 2.19, "in_the_bulk": 1.9}}}, "structure": {"repeat_in_the_plane_A": [[9.6897, 0.0, 0.0], [2.2361, 11.1804, 0.0]], "lower_crystal": {"fills_the_heights_below_A": 0.0, "vectors_A": [[0.7454, 3.7268, 0.0], [-8.9443, 3.7268, 0.0], [-2.6088, 0.5218, 0.3801]], "atoms_A": [["Rh", 6.895, 3.466, -0.19]]}, "atoms_between_A": [["Rh", 5.023, 7.709, 0.179], ["Rh", 3.544, 0.261, 0.192], ["Rh", 4.29, 3.989, 0.195], ["Rh", 2.426, 8.238, 0.567], ["Rh", 0.934, 0.783, 0.577], ["Rh", 1.677, 4.508, 0.577], ["Rh", 9.498, 8.756, 0.923], ["Rh", 8.01, 1.301, 0.942], ["Rh", 8.762, 5.04, 0.957], ["Rh", 5.409, 1.826, 1.329], ["Rh", 6.884, 9.274, 1.33], ["Rh", 6.15, 5.564, 1.334], ["Rh", 3.537, 6.067, 1.705], ["Rh", 2.8, 2.351, 1.711], ["Rh", 4.288, 9.808, 1.721], ["Rh", 11.368, 10.317, 2.077], ["Rh", 10.623, 6.602, 2.084], ["Rh", 9.871, 2.869, 2.088], ["Rh", 8.749, 10.833, 2.455], ["Rh", 8.008, 7.134, 2.471], ["Rh", 7.269, 3.398, 2.475], ["Rh", 3.91, 0.196, 2.844], ["Rh", 5.388, 7.634, 2.848], ["Rh", 4.66, 3.917, 2.849], ["Rh", 2.799, 8.161, 3.223], ["Rh", 2.046, 4.422, 3.237], ["Rh", 1.306, 0.712, 3.248], ["Rh", 8.373, 1.218, 3.581], ["Rh", 9.871, 8.675, 3.585], ["Rh", 9.128, 4.97, 3.605], ["Rh", 7.234, 9.203, 3.986], ["Rh", 6.518, 5.495, 3.996], ["Rh", 5.789, 1.756, 4.008], ["Rh", 3.186, 2.273, 4.342], ["Rh", 4.651, 9.772, 4.367], ["Rh", 3.899, 5.974, 4.377], ["Rh", 10.215, 2.783, 4.726], ["Rh", 1.319, 6.5, 4.731], ["Rh", 2.07, 10.232, 4.739], ["Rh", 9.1, 10.732, 5.076], ["Rh", 8.371, 7.067, 5.113], ["Rh", 7.638, 3.345, 5.182], ["Rh", 5.072, 3.836, 5.47], ["Rh", 4.326, 0.143, 5.489], ["Rh", 5.758, 7.567, 5.533], ["Rh", 3.198, 8.088, 5.854], ["Rh", 2.383, 4.25, 5.993], ["Rh", 1.808, 0.814, 6.121], ["Rh", 8.714, 1.042, 6.153], ["Rh", 10.292, 8.579, 6.216], ["Rh", 9.444, 4.959, 6.255], ["Rh", 6.866, 5.502, 6.644], ["Rh", 7.638, 9.129, 6.694], ["Rh", 6.205, 1.764, 6.748], ["Rh", 5.121, 9.657, 6.942], ["C", 2.356, 2.449, 7.045], ["Rh", 4.286, 5.834, 7.074], ["Rh", 1.727, 6.473, 7.363], ["Rh", 10.067, 2.788, 7.397], ["Rh", 2.513, 10.236, 7.51], ["Rh", 9.548, 10.532, 7.631], ["Rh", 8.823, 6.958, 7.713], ["Rh", 4.035, 3.215, 7.772], ["Rh", 4.349, 0.432, 8.052], ["Rh", 7.752, 3.946, 8.336], ["Rh", 6.253, 7.54, 8.373], ["Rh", 3.693, 7.952, 8.401], ["Rh", 8.137, 1.454, 8.617], ["Rh", 10.748, 8.504, 8.81], ["Rh", 1.781, 4.504, 8.896], ["Rh", 2.141, 1.728, 8.98], ["Rh", 4.612, 10.32, 9.289], ["Rh", 5.473, 5.122, 9.307], ["Rh", 5.814, 2.388, 9.448], ["Rh", 8.366, 10.967, 9.772], ["Rh", 8.479, 8.366, 9.779], ["Rh", 9.165, 5.609, 9.866], ["Rh", 9.605, 2.998, 10.039], ["Rh", 0.201, 0.294, 10.126], ["Rh", 3.244, 6.215, 10.336], ["Rh", 3.625, 3.543, 10.469], ["Rh", 2.838, 8.896, 10.537], ["Rh", 3.94, 0.853, 10.687], ["Rh", 6.45, 9.371, 10.812], ["Rh", 6.865, 6.735, 10.874], ["Rh", 7.296, 4.072, 10.97], ["Rh", 7.697, 1.401, 11.191], ["Rh", 10.239, 9.908, 11.263], ["Rh", 10.603, 7.302, 11.331], ["Rh", 1.36, 4.663, 11.486], ["Rh", 1.728, 1.959, 11.667], ["Rh", 4.309, 10.505, 11.903], ["Rh", 4.673, 7.828, 11.973], ["Rh", 5.056, 5.179, 11.979], ["Rh", 5.435, 2.51, 12.144], ["Rh", 8.044, 11.016, 12.351], ["Rh", 8.375, 8.361, 12.441], ["Rh", 8.776, 5.721, 12.511], ["Rh", 9.161, 3.06, 12.66], ["Rh", 9.509, 0.386, 12.826], ["Rh", 2.798, 6.278, 13.021], ["Rh", 2.444, 8.923, 13.046], ["Rh", 3.183, 3.6, 13.142], ["Rh", 3.573, 0.953, 13.349], ["Rh", 6.176, 9.467, 13.486], ["Rh", 6.545, 6.805, 13.568], ["Rh", 6.907, 4.154, 13.659], ["Rh", 7.285, 1.486, 13.825], ["Rh", 9.892, 10.002, 13.976], ["Rh", 10.259, 7.356, 14.072], ["Rh", 0.942, 4.699, 14.166], ["Rh", 1.321, 2.033, 14.317], ["Rh", 3.935, 10.565, 14.521], ["Rh", 4.313, 7.9, 14.628], ["Rh", 4.68, 5.242, 14.64], ["Rh", 5.062, 2.594, 14.824], ["Rh", 7.669, 11.112, 15.0], ["Rh", 8.029, 8.453, 15.106]], "upper_crystal": {"fills_the_heights_above_A": 15.152, "vectors_A": [[9.6897, 0.0, 0.0], [2.2361, 11.1804, 0.0], [0.3727, -2.6585, 0.1267]], "atoms_A": [["Rh", 8.408, 5.791, 15.216]]}}, "run_times": ["relaxations of the guest in the boundary's holes, on the learned potential PET-MAD (236 atoms): 801 s on 32 vCPUs (AMD EPYC).", "r²SCAN relaxation of the boundary with its guest, in our DFT code (236 atoms): 183 s on 32 vCPUs (AMD EPYC).", "r²SCAN single points of the grains' perfect crystals, in our DFT code, 2 runs (1 atoms): 9 to 11 s each on one H200.", "r²SCAN relaxation of the clean boundary, in our DFT code (234 atoms): 13 s on one H200.", "relaxations of the guest in the perfect crystal's holes, on the learned potential PET-MAD (145 atoms): 53 s on 32 vCPUs (Intel Xeon).", "r²SCAN relaxation of the guest in the perfect crystal, in our DFT code, 3 runs (144 to 145 atoms): 11 to 31 s each on one H200.", "r²SCAN single point of the perfect supercell, in our DFT code, 2 runs (144 atoms): 12 to 71 s each on one H200.", "r²SCAN single point of the guest in the perfect crystal, in our DFT code (145 atoms): 90 s on one H200.", "PBEsol relaxation of the bulk, in our DFT code (1 atoms): 6 s on 16 vCPUs (AMD EPYC).", "PBEsol single point of the guest in the perfect crystal, in our DFT code (145 atoms): 71 s on one H200.", "PBEsol single point of the perfect supercell, in our DFT code (144 atoms): 40 s on one H200.", "RPBE relaxation of the bulk, in our DFT code (1 atoms): 6 s on 16 vCPUs (AMD EPYC).", "RPBE single point of the guest in the perfect crystal, in our DFT code (145 atoms): 49 s on one H200.", "RPBE single point of the perfect supercell, in our DFT code (144 atoms): 49 s on one H200.", "r²SCAN single point of the bicrystal with its guests, in our DFT code (236 atoms): 126 s on one H100.", "PBEsol single point of the bicrystal with its guests, in our DFT code (236 atoms): 49 s on one H100.", "PBEsol single points of the grains' perfect crystals, in our DFT code (1 atoms): 9 s on one H200.", "RPBE single point of the bicrystal with its guests, in our DFT code (236 atoms): 53 s on one H100.", "RPBE single points of the grains' perfect crystals, in our DFT code (1 atoms): 26 s on one H200.", "r²SCAN single point of the bicrystal, in our DFT code (234 atoms): 86 s on one H200.", "PBEsol single point of the bicrystal, in our DFT code (234 atoms): 45 s on one H200.", "RPBE single point of the bicrystal, in our DFT code (234 atoms): 47 s on one H200.", "r²SCAN transmission in our DFT code (353 atoms): 384 s on one H100.", "PBEsol transmission in our DFT code (353 atoms): 330 s on one H100.", "LAK transmission in our DFT code (353 atoms): 410 s on one H100.", "r²SCAN transmission in our DFT code (352 atoms): 348 s on one H200.", "PBEsol transmission in our DFT code (352 atoms): 301 s on one H200.", "LAK transmission in our DFT code (352 atoms): 393 s on one H200.", "r²SCAN relaxation of the boundary with its guests taken out again, in our DFT code (234 atoms): 16 s on one H100."]}